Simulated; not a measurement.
{"step": "SiH2I2* → SiHI2* + H*", "covered_by": "F*, 12 in the cell, or 12.3 a nm²", "face": "CsCl-type RuSi(110)", "about": "Part of a network of reactions for the thermal atomic layer deposition of RuSi on itself. The slab was cut from the crystal at rev-vdW-DF2's lattice (a = 2.931 Å), and is 6.3 Å thick, with its lowest 50% of atoms held and Ru and Si outermost. In rev-vdW-DF2 it had the lowest surface energy of 8 endings of 5 low-index faces that aren't polar, each in its smallest cell, at chemical potentials midway between those of the film's equilibria with its two neighbouring solids. In rev-vdW-DF2's tests of this slab with Cl, CO and an adatom, a finer k-mesh than the energies' moved an energy of adsorption by up to 0.03 eV (1.5%), a wider cell (where the site was the same) by 0.02 eV (1.1%), and more held layers by 0.04 eV (2.2%), where the percentages are of those energies' mean size. The film is taken to be this form of the crystal, though it may grow in another, or be amorphous.", "method": "Plane-wave PAW DFT in our DFT code. rev-vdW-DF2 made the structures and vibrations, from starts that learned potentials proposed, and r²SCAN+rVV10, optB88-vdW and RPBE are single points on those structures. optB88-vdW is close kin to rev-vdW-DF2, so their agreement shows little. RPBE has no dispersion, so it binds large fragments too weakly, to the slab and to each other. A star marks what is adsorbed. Energies are electronic, with no zero-point energy unless they say so. PET-MAD ran with D3 dispersion. The slab is Ru32Si32, with its lowest 32 atoms held, in a cell of 0.97 nm² by 27.5 Å, with a dipole correction. Its k-mesh is 2×2 shifted for structures and 3×3 for energies, which are extrapolated from a Gaussian smearing of 0.2 eV. Each energy had a search for lower electronic states. rev-vdW-DF2's also tested for a magnet, and the other methods have spin only where it found one. In a bond or a structure the slab's atoms are marked (s) and the layer's (l), and z is from the slab's highest atom under the layer alone. Atoms count as bonded within 1.22 times the sum of their covalent radii plus 0.1 Å, and hollows of different stacking aren't told apart. Wavenumbers are with the slab held still, so by the reduced mass the stretch of a bond to one of its atoms is too low, by up to about half where that atom is much the lighter. The layer is held still too, so the stretch of a heavy atom's bond to one of its light atoms can be several times too low. The layer's copies are spectators, and whatever the equation names is added to them. Every structure has that same count, which stay whole on the slab but are arranged anew, and its energy is taken against the layer alone, as its own search arranged it, which needn't be the lowest way. What is added can squeeze the spectators into the rest of a small cell, which can cost more than on a wide face at this coverage. Only a metal atom that is added, bare or in a complex, may bond to spectators, and not if one of its ligands is their like. Any other bond to one counts as another species, and so as another step. Whether such a layer would form, or last at a process's temperature, isn't tested here. Each reactant and product is at its lowest found, in a cell of its own with the whole layer. But SiH2I2* was sought by landing the free molecule, so a lower form may lie behind a barrier. A path may pass through such a form, and the values still count from the given one.", "the_layer_alone_in_rev-vdW-DF2": {"copies_by_their_bonds": {"F to 1 Si": 10, "F to 1 Ru and 1 Si": 2}, "it_rebuilds_the_face": "It moves atoms of the slab by up to about 1.7 Å."}, "search": "The learned potential PET-MAD began 18 scans and 40 guesses with the bonds half made, tried tops in 64 further arrangements of the spectators, and refined the lowest.", "known_errors": ["Against 15 barriers of small molecules on Ru, Rh, Ir and NiAl, derived from measurements (three are those of functionals that match molecular beams, one of them RPBE), the mean absolute error was 0.41 eV (46% of the mean size) in rev-vdW-DF2, 0.50 (55%) in r²SCAN+rVV10, 0.35 (39%) in optB88-vdW and 0.16 (18%) in RPBE. On average rev-vdW-DF2 put the 7 from the gas 0.56 eV (77%) too low, the 5 splittings on the surface 0.29 eV (31%) too low and the 3 recombinations 0.28 eV (22%) too high. In rev-vdW-DF2, 29 differences between them of over 0.2 eV (0.87 on average) were 58% off, and 86% had the right sign. So rev-vdW-DF2 missed our pass mark (0.2 eV and 25%, with differences under 50% off and 85% right in sign). RPBE met it. Trends between faces are barely tested. No measured case had a halogen, a precursor or a large ligand, or was on Mo or a silicide.", "That check is of clean faces. Among spectators only two values were checked, water's binding among O on Ru and CO's barrier to burning among O on Rh (with 0.44 of a layer, against the measured 0.5), and the mean absolute error was 0.18 eV (20% of the mean size) in rev-vdW-DF2, 0.33 (37%) in r²SCAN+rVV10, 0.18 (21%) in optB88-vdW and 0.27 (30%) in RPBE. These are too few for a pass.", "A lower arrangement may exist. A fragment that is no step's reactant has seldom had such a start.", "Of 161 random states and tops on covered faces, a search twice as long from another seed found one lower by over 0.1 eV for 29 (18%), by 1.12 eV at most, and only a higher one for 25. It found one for 1 of the 2 that had none.", "In 14 random cases with no spin in the narrower cells, VASP's r²SCAN+rVV10 gave the saddles' heights over their two ends within 0.008 eV of this program's on average (1.0% of their mean size), and 0.04 eV at worst."], "outcome": "Its barrier is unknown, which doesn't show that the step is slow. At the top that was found, a spectator had reacted or been pushed off, or an atom of the slab had left its site. That may mean that the layer leaves it no room or reacts with it, or only that the search failed.", "reaction_energy_eV": {"covered": {"r²SCAN+rVV10": -1.05, "optB88-vdW": -0.37, "RPBE": -0.12, "signs": "agree"}, "clean": {"rev-vdW-DF2": -0.5, "r²SCAN+rVV10": -0.43, "optB88-vdW": -0.54, "RPBE": -0.22}}, "notes": ["SiH2I2* is bound differently on the clean face (Si to 2 Ru; H to 1 Ru (×2)), so the two faces' values are of unlike states."], "doubts": ["Some of these results are doubtful; see the notes after them."], "notes_on_the_results": {"doubts": ["SiH2I2*, with the layer, moves an atom of the slab by about 2.06 Å, so it doesn't simply lie on the face as that was cut.", "In rev-vdW-DF2 1 of 6 starts of SiH2I2* didn't stay as they were. The lowest of those became SiHI2* + H*, 0.27 eV below the given state, which may be short-lived.", "On PET-MAD 19 of 112 starts of SiH2I2* broke up, so it may split where it reaches the slab, as most of those starts put it in a ready hole in the layer. Its state is only the lowest that stayed whole.", "On PET-MAD 80 of 112 starts of SiH2I2* on the clean face broke up, so it may split as it lands. Its state is only the lowest that stayed whole.", "H*, with the layer, moves an atom of the slab by about 2.11 Å, so it doesn't simply lie on the face as that was cut.", "In rev-vdW-DF2 2 of 5 starts of H* didn't stay as they were. The lowest of those moved an atom of the surface by 2.4 Å, 0.26 eV above the given state.", "SiHI2*, with the layer, moves an atom of the slab by about 2.19 Å, so it doesn't simply lie on the face as that was cut."]}, "run_times": ["a search for a fragment's layers with the learned potential PET-MAD (84 atoms): 1,757 s on 16 vCPUs (AMD EPYC).", "anneals by molecular dynamics, and relaxations with a learned potential, and not DFT (76 atoms): 115 s on one shared H100.", "relaxations with a learned potential, and not DFT (76 atoms): 3 s on one shared H100.", "rev-vdW-DF2 relaxation of a slab in our DFT code, 4 runs (76 atoms): 64 to 122 s each on 16 vCPUs (AMD EPYC).", "rev-vdW-DF2 single point on a slab in our DFT code, with a search for lower electronic states, 3 runs (76 to 81 atoms): 27 to 317 s each on 16 vCPUs (AMD EPYC, Intel Xeon).", "a search for a fragment's poses with the learned potential PET-MAD (69 atoms): 579 s on 16 vCPUs (Intel Xeon).", "a search for a step's saddles with the learned potential PET-MAD, 2 runs (69 to 81 atoms): 486 to 1,242 s each on 16 vCPUs (AMD EPYC, Intel Xeon).", "a search for a fragment's poses among spectators with the learned potential PET-MAD (81 atoms): 1,055 s on 16 vCPUs (AMD EPYC).", "rev-vdW-DF2 search for a saddle and its ends in our DFT code, with the learned potential PET-MAD choosing the steps (81 atoms): 2,278 s on 16 vCPUs (Intel Xeon).", "r²SCAN+rVV10 single point on a slab in our DFT code, with a search for lower electronic states, 2 runs (76 to 81 atoms): 138 to 187 s each on 16 vCPUs (AMD EPYC, Intel Xeon).", "optB88-vdW single point on a slab in our DFT code, with a search for lower electronic states, 2 runs (76 to 81 atoms): 39 to 55 s each on 16 vCPUs (AMD EPYC, Intel Xeon).", "RPBE single point on a slab in our DFT code, with a search for lower electronic states, 2 runs (76 to 81 atoms): 33 to 36 s each on 16 vCPUs (AMD EPYC, Intel Xeon).", "rev-vdW-DF2 force constants of an adsorbate by finite differences in our DFT code (81 atoms): 271 s on 16 vCPUs (AMD EPYC)."]}